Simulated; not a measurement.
{"formula": "In8As7P", "space_group": "F-43m", "property": "barrier to an ion's migration", "of": {"ion": "In", "charge": 3, "mechanism": "interstitial", "path": "the easiest"}, "method": {"name": "r²SCAN+rVV10 in a supercell, on paths from nudged elastic bands in the learned potential PET-MAD", "program": "The DFT code, with UPET 0.3.1 and ASE 3.30 for the paths", "known_error": "For insulators' own interstitials we have compared only four barriers with measurements, and plain r²SCAN was 0.2 to 0.4 eV too low for F in three fluorites, and 0.06 for Ag in AgBr."}, "notes": ["The barrier is the least energy, above the lowest form of one isolated interstitial, at which the hops that were found join into an endless path. The energy to make the interstitial, its binding to other defects, and zero-point motion are left out.", "The potential's own values, the hops' lengths and the size corrections come from structures that the learned potential PET-MAD relaxed and DFT didn't. The potential was trained on r²SCAN, and has no notion of charge.", "Each energy has its own size correction, for the strain between the defect and its periodic copies, which the potential finds in a cell of 256 atoms.", "Fixed settings of the search for hops, unless a run says otherwise: BFGS relaxes the defect's forms to 0.015 eV/Å or for 150 steps, whichever comes first. A band starts with 5 to 9 images between its ends, and has springs of 1 eV/Å² and the improved tangent. FIRE moves it to 0.3 eV/Å or for 25 steps, and then, with its top image climbing and looser limits for the others, to 0.04 eV/Å or for 80 steps. A band that passes a resting place is split there. A top image that hasn't settled is then moved on its own, by BFGS. A hop is given up if its ends relax to other places, if over 0.12 eV/Å is left on its top image, or if an atom jumps over 2.2 Å between images. In a larger cell BFGS relaxes each form and saddle to 0.01 eV/Å or for 110 steps, with a saddle kept from moving along its band. Any band still running 120 minutes into the search is stopped, and so is any relaxation at 180 minutes.", "Fixed settings of DFT's correction of a hop: it takes up to 10 quasi-Newton steps, which start from the potential's force constants and move no atom over 0.2 Å. They end once the next is predicted to change the energy by under 0.02 eV, or 0.06 after the last that is allowed, and that change is added. A saddle whose first forces reach 0.15 eV/Å (rms) is also tested by a step off it, if any step is left."], "caution": "Some of these results are doubtful; see the notes after them.", "values": {"barrier_eV": 0.84, "path_crosses_the_crystal": "in all three directions", "hops_calculated_in_DFT": [{"between": "form B and form D", "length_Å": 2.64, "direction": "along ⟨111⟩", "saddle_above_the_lowest_form_eV": 0.73}, {"between": "form A and form C", "length_Å": 2.61, "direction": "along ⟨111⟩", "saddle_above_the_lowest_form_eV": 0.74}, {"between": "form A and form A", "length_Å": 4.3, "direction": "along ⟨110⟩", "saddle_above_the_lowest_form_eV": 0.84}, {"between": "form B and form B", "length_Å": 4.26, "direction": "along ⟨110⟩", "saddle_above_the_lowest_form_eV": 0.93}, {"between": "form A and form B", "length_Å": 4.28, "direction": "along ⟨110⟩", "saddle_above_the_lowest_form_eV": 0.93}, {"between": "form A and form B", "atoms_move_by_Å": [3.05, 2.99], "saddle_above_the_lowest_form_eV": 1.01}], "energy_above_the_lowest_form_eV": {"form A": 0.0, "form B": 0.14}, "neighbours_of_the_moving_ion": {"at_the_limiting_saddle": "3 As at 2.64 Å, 2 more As at 3.72 Å and 1 P at 3.77 Å", "nearest_other_atom_there": "In at 2.91 Å", "nearest_As_there_had_they_not_moved": "2.55 to 2.59 Å"}, "size_correction_in_the_barrier_eV": 0.01, "by_the_learned_potential_alone": {"barrier_eV": 0.96, "energies_along_the_limiting_hop_without_size_correction_eV": [0.0, 0.45, 0.95, 0.72, 0.39, 0.32, 0.39, 0.71, 0.95, 0.45, 0.0], "limiting_hop_bows_by_Å": 1.4}}, "structure": {"cell": {"a": 12.114}, "sites": [["In", "16e", 0.1251, 0.1251, 0.1251], ["In", "16e", 0.6228, 0.6228, 0.6228], ["As", "4a", 0, 0, 0], ["As", "24g", 0.5004, 0.25, 0.25], ["P", "4b", 0.5, 0.5, 0.5]], "relaxed_in": "r²SCAN+rVV10", "starting_structure": "an ordered model of a disordered alloy, made by putting other elements into a structure from the Materials Project or the Crystallography Open Database and relaxing it with the learned potential PET-OMat"}, "ground_state": {"method": "r²SCAN+rVV10", "program": "dft", "energy_above_hull_meV_per_atom": 2, "magnetic_order": "none"}, "notes_on_the_results": {"notes": ["The supercell has 64 atoms and repeats every 12.1 Å, with the crystal's lattice held. The interstitial is made by adding In³⁺, against a uniform background charge, so no polaron goes with it. The crystal's gap is too narrow to tell whether the interstitial keeps that charge, or passes some of it to the bands.", "As the potential relaxes it, without DFT, the interstitial can rest in several forms. Form A is at (0.13, 0.37, 0.63), with 4 As at 2.69 Å and 6 In at 3.20 Å. Form B, which is 0.11 eV higher, is at (0.12, 0.12, 0.38), with 1 P at 2.65 Å and 3 As at 2.70 Å. Form C, which is 0.23 eV higher, is at (0.25, 0.25, 0.75), with 4 In at 2.90 Å and 6 As at 3.06 Å. Form D, which is 0.32 eV higher, is at (0.25, 0.25, 0.25), with 4 In at 2.87 Å and 6 As at 3.06 Å.", "In the potential, and before any correction for the cell's size, the limiting hop has a resting place on the way, 0.63 eV below the saddle.", "On the potential's interstitial and saddle, r²SCAN+rVV10 found forces of 0.16 eV/Å (rms). Relaxing them in r²SCAN+rVV10 moved atoms by up to 0.20 Å. That took 1 step for the interstitial and 2 steps for the saddle.", "In the supercell the potential has 0.95 eV for the saddle that limits its own easiest path, and on the same structures, with no atom moved, a second potential, PET-OMat, has 0.83 eV.", "The search follows a limited number of forms and hops, and can miss a lower path. Of 21 candidate hops, 15 were followed to a saddle, and 7 of those proved to be several hops in a row.", "The remaining notes are on the crystal's structure and ground state.", "In r²SCAN+rVV10, a gap as narrow as this crystal's is often half the real one, or less."]}, "run_times": {"this_property": ["The learned potential PET-MAD, relaxations and nudged elastic bands for an interstitial's hops (65 atoms, at least 15 paths, minima and saddles relaxed again with 257 atoms): 31 min on 16 vCPUs (AMD EPYC).", "The learned potential PET-MAD, finite-difference Hessian to precondition DFT's steps, 8 runs (65 atoms): 50 to 72 s each on 4 vCPUs (AMD EPYC), summing to 8.3 min.", "r²SCAN+rVV10 single point, 28 runs (65 atoms, 4 k-points, charged cell): 15 to 32 s each on 16 vCPUs (AMD EPYC), summing to 9.9 min.", "Together these used 11 vCPU-hours."]}}